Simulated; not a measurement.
{"material": "amorphous Si₂₉Se₇₁", "family": "selector and phase-change alloys", "design": {"base": "Se", "second": "Si", "second_percent": 29, "third": null, "third_percent": 0, "fourth": null, "fourth_percent": 0}, "nominal_atomic_percent": {"Se": 71.0, "Si": 29.0}, "method": "One cell of this glass, which learned potentials quenched from the melt and DFT then relaxed. One cell's values scatter about the glass's. The melts were cooled under a load, which was chosen to bring six trial glasses near their measured densities. So fast a quench leaves more disorder than a real glass has, and the composition may really crystallise or unmix. VASP then calculated the cells in r²SCAN+rVV10 at one k-point, without spin. A cell counts as relaxed if no force is over 0.15 eV/Å. A learned potential proposes how the ions follow a strain or a field, and directions in which it slides are pinned. That can leave one cell's modulus a fifth too high. The moduli are Voigt's averages, an upper bound. Neighbours are counted within 0.4 Å of the sum of their covalent radii but not across four-membered rings, and their means are over the atoms. The mean bond length averages each kind of bond's median. The formation energy is from the elements' crystals and molecules, whose runs had their own cutoff and k-meshes, with no correction. The electrons' responses are plain r²SCAN's. The spectrum is of independent electrons on a finer mesh, with the empty bands raised by HSE06's shift. Tauc's line is fitted where α is 100,000 to 400,000 per cm. The index is at 1550 nm, from that spectrum alone. The index leaves out the defects' absorption, below the Tauc gap or under 0.25 eV in r²SCAN. A nearly gapless cell's index can be a fifth from the others'.", "check_against_measurements": {"summary": "Against measurements on chalcogenide films and glasses, this method's mean error, and its root-mean-square error in a change, were: density 3% low and 4% (32 cases, and 1 with no value); Young's modulus 14% low and 20% (32 cases); index 7% high and 11% (18 cases); dielectric constant κ 4% high and 24% (8 cases, and 2 with no value); Tauc gap 22% low and 29% (27 cases). Over amorphous materials of all sorts, they were 1% high and 2% for 50 bond lengths, and 1% high and 13% for 53 coordination numbers. Between like materials the Tauc gap did no better than predicting no change. There were too few cases to judge dielectric constant κ. No formation energy or thermal conductivity was compared.", "properties": {"density": {"bar": "met", "least_change_taken_as_resolved": "10%"}, "Young's modulus": {"bar": "missed, with an error in a change of 20%, against a bar of 13% and 44% for predicting no change", "least_change_taken_as_resolved": "22%"}, "refractive index": {"bar": "missed, with an error in a change of 11%, against a bar of 3.5% and 22% for predicting no change", "least_change_taken_as_resolved": "13%"}, "mean bond length": {"bar": "missed, with an error in a change of 2.7% among films, against a bar of 2% and 22% for predicting no change", "least_change_taken_as_resolved": "4%"}, "mean coordination number": {"bar": "missed, with an error in a change of 13% (15% among films), against a bar of 10% and 69% for predicting no change", "least_change_taken_as_resolved": "17%"}}, "failed": {"Tauc gap, between like materials": "an error in a change of 29%, against a bar of 9% and 24% for predicting no change"}}, "atoms_in_the_cell": {"Se": 71, "Si": 29}, "density_g_per_cm3": 3.509, "youngs_modulus_gpa": 14.547, "mean_coordination": 2.58, "mean_bond_length_angstrom": 2.299, "formation_energy_ev_per_atom": -0.337, "static_dielectric_constant": 5.86, "refractive_index": 2.171, "tauc_gap_ev": 2.298, "bulk_modulus_gpa": 10.818, "shear_modulus_gpa": 5.701, "electronic_dielectric_constant": 4.78, "hse06_gap_between_levels_at_gamma_ev": 1.963, "failures": [], "structure_from_the_learned_potential": {"cubic_cell_side_angstrom": 14.473, "positions_angstrom": {"Se": [[10.727, 3.619, 9.567], [12.578, 11.836, 12.846], [8.013, 2.631, 6.491], [12.029, 7.927, 13.406], [10.975, 0.472, 7.699], [1.947, 12.937, 10.544], [6.102, 8.035, 3.503], [2.934, 8.636, 12.315], [1.643, 4.978, 12.758], [4.258, 6.821, 6.442], [9.987, 7.371, 3.502], [4.411, 10.651, 5.985], [6.468, 10.877, 11.703], [2.888, 12.591, 3.036], [8.437, 0.783, 4.925], [7.072, 1.497, 8.311], [4.852, 1.664, 1.999], [2.36, 13.159, 14.19], [7.88, 13.372, 6.188], [12.402, 1.228, 4.445], [13.63, 2.658, 11.802], [6.196, 4.693, 8.739], [13.399, 12.771, 2.355], [2.387, 9.417, 8.619], [4.28, 5.927, 0.975], [4.174, 9.84, 0.836], [13.807, 9.386, 10.338], [11.063, 4.447, 13.374], [1.326, 2.439, 0.926], [0.434, 4.503, 0.305], [11.022, 10.845, 4.857], [0.46, 9.962, 0.246], [1.703, 2.139, 4.349], [11.055, 9.957, 1.282], [9.656, 3.72, 3.618], [7.804, 2.928, 11.691], [9.986, 9.673, 11.023], [13.424, 8.244, 3.494], [12.837, 6.125, 10.274], [11.453, 7.957, 6.846], [7.842, 4.921, 0.399], [11.748, 1.706, 1.046], [3.098, 3.098, 7.606], [8.518, 6.357, 11.391], [7.743, 9.622, 6.629], [4.957, 13.06, 8.635], [7.827, 7.285, 7.038], [9.944, 13.337, 2.537], [5.914, 13.058, 0.42], [2.422, 6.049, 9.557], [0.852, 7.65, 0.621], [13.994, 1.898, 9.593], [11.026, 0.283, 11.26], [2.475, 8.625, 3.519], [8.495, 12.712, 9.429], [4.989, 5.239, 12.199], [11.407, 5.608, 6.465], [4.961, 2.327, 14.184], [12.257, 11.97, 9.052], [3.483, 5.005, 3.031], [12.92, 4.782, 3.099], [6.797, 11.452, 3.355], [4.846, 0.535, 5.252], [3.388, 1.914, 9.673], [9.046, 12.599, 13.31], [3.662, 13.234, 12.201], [0.559, 6.94, 6.397], [0.819, 10.853, 5.637], [7.696, 9.436, 0.333], [5.613, 8.217, 9.884], [1.634, 14.229, 7.132]], "Si": [[11.717, 2.862, 3.014], [13.611, 7.643, 11.785], [11.911, 0.02, 2.579], [2.924, 1.382, 6.127], [6.25, 9.854, 4.892], [11.738, 1.589, 9.523], [8.855, 4.617, 12.831], [0.676, 8.683, 4.91], [6.198, 9.727, 1.987], [2.958, 2.852, 2.53], [2.98, 14.234, 8.977], [8.632, 11.492, 11.342], [11.004, 5.475, 4.201], [11.513, 8.632, 4.675], [11.453, 11.628, 2.737], [10.623, 13.501, 9.414], [3.893, 12.063, 1.031], [6.859, 4.873, 10.917], [5.657, 4.503, 14.27], [7.146, 11.439, 13.803], [12.712, 9.965, 14.175], [1.207, 7.215, 12.879], [5.847, 6.869, 8.085], [3.333, 8.052, 10.174], [12.059, 4.255, 11.299], [6.003, 14.374, 7.102], [2.388, 7.352, 7.655], [2.769, 10.701, 4.407], [12.049, 10.696, 10.923]]}}, "structure_relaxed_by_dft": {"cubic_cell_side_angstrom": 14.485, "positions_angstrom": {"Se": [[10.699, 3.557, 9.635], [12.566, 11.77, 12.712], [8.097, 2.608, 6.519], [12.036, 7.891, 13.317], [10.964, 0.466, 7.709], [2.009, 12.908, 10.552], [6.131, 8.072, 3.578], [2.972, 8.621, 12.364], [1.513, 4.968, 12.742], [4.228, 6.834, 6.473], [10.058, 7.314, 3.44], [4.417, 10.751, 5.966], [6.472, 10.839, 11.701], [2.873, 12.66, 2.99], [8.501, 0.742, 4.961], [7.079, 1.511, 8.318], [4.812, 1.665, 1.997], [2.403, 13.148, 14.159], [7.891, 13.331, 6.189], [12.521, 1.136, 4.472], [13.555, 2.559, 11.896], [6.251, 4.715, 8.738], [13.423, 12.72, 2.297], [2.448, 9.49, 8.635], [4.208, 5.983, 0.901], [4.162, 9.845, 0.885], [13.795, 9.311, 10.211], [11.023, 4.417, 13.424], [1.301, 2.475, 0.996], [0.384, 4.509, 0.335], [10.875, 10.85, 4.727], [0.423, 9.959, 0.171], [1.766, 2.315, 4.458], [11.045, 9.943, 1.193], [9.781, 3.669, 3.707], [7.767, 2.942, 11.711], [9.965, 9.594, 10.929], [13.444, 8.33, 3.496], [12.869, 6.032, 10.286], [11.41, 8.072, 6.816], [7.784, 4.892, 0.438], [11.871, 1.746, 1.098], [3.161, 3.093, 7.686], [8.486, 6.377, 11.474], [7.69, 9.721, 6.704], [4.986, 13.084, 8.644], [7.805, 7.383, 7.059], [9.986, 13.389, 2.466], [5.956, 13.021, 0.397], [2.339, 6.118, 9.587], [0.826, 7.657, 0.611], [14.01, 1.883, 9.677], [11.07, 0.194, 11.268], [2.463, 8.707, 3.52], [8.477, 12.724, 9.467], [4.932, 5.231, 12.177], [11.342, 5.701, 6.548], [4.846, 2.378, 14.212], [12.217, 11.917, 8.955], [3.509, 5.069, 3.0], [13.055, 4.761, 3.297], [6.814, 11.496, 3.321], [4.885, 0.56, 5.254], [3.438, 1.9, 9.74], [9.105, 12.476, 13.318], [3.746, 13.236, 12.179], [0.538, 7.047, 6.411], [0.837, 10.952, 5.65], [7.655, 9.358, 0.335], [5.61, 8.205, 9.925], [1.673, 14.274, 7.149]], "Si": [[11.855, 2.838, 3.114], [13.649, 7.62, 11.725], [11.989, 0.002, 2.568], [2.992, 1.412, 6.168], [6.263, 9.94, 4.907], [11.752, 1.542, 9.557], [8.816, 4.609, 12.881], [0.676, 8.783, 4.92], [6.201, 9.728, 2.012], [2.96, 2.911, 2.558], [3.021, 14.248, 8.998], [8.645, 11.431, 11.321], [11.072, 5.472, 4.276], [11.491, 8.661, 4.629], [11.434, 11.627, 2.633], [10.619, 13.467, 9.396], [3.915, 12.08, 1.019], [6.836, 4.895, 10.938], [5.6, 4.538, 14.267], [7.171, 11.377, 13.804], [12.692, 9.932, 14.088], [1.196, 7.23, 12.877], [5.835, 6.888, 8.104], [3.324, 8.091, 10.207], [12.038, 4.208, 11.357], [6.042, 14.394, 7.104], [2.372, 7.42, 7.679], [2.771, 10.798, 4.388], [12.027, 10.607, 10.803]]}}, "run_times": ["melt and quench on a learned NEP in LAMMPS, and an anneal on PET-MAD-S 1.6, 6 runs (100 atoms): 915 to 1,177 s each on 4 vCPUs (AMD EPYC).", "r²SCAN+rVV10 relaxation in VASP, 6 runs (100 atoms): 251 to 1,658 s each on 16 vCPUs (AMD EPYC, Intel Xeon).", "r²SCAN response to a field in VASP, 3 runs (100 atoms): 1,691 to 1,984 s each on 16 vCPUs (AMD EPYC).", "r²SCAN+rVV10 force constants in VASP, 3 runs (100 atoms): 474 to 638 s each on 16 vCPUs (AMD EPYC).", "r²SCAN+rVV10 elastic constants in VASP, 6 runs (100 atoms): 870 to 1,277 s each on 16 vCPUs (AMD EPYC, Intel Xeon).", "HSE06 levels in VASP, 4 runs (100 atoms): 179 to 206 s each on 16 vCPUs (AMD EPYC).", "r²SCAN optical spectrum in VASP, 4 runs (100 atoms): 458 to 898 s each on 16 vCPUs (AMD EPYC, Intel Xeon).", "r²SCAN response to a field in VASP, with no result: 81 s on 16 vCPUs (Intel Xeon)."]}